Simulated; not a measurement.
{"formula": "SrGeO3", "space_group": "P2_12_12_1", "property": "relaxed structure and formation energy", "method": {"name": "r²SCAN", "program": "dft", "known_error": "On oxides and halides in our tests, it missed measured formation enthalpies by 0.07 eV per atom and volumes by 1% on average. Its competing phases and elements may have used any of our builds. Put on one zero, their energies agreed within 0.13 meV per atom in nine of ten, but about one magnetic run in fifty ended in another state."}, "notes": ["A learned potential took the relaxation's first steps, and DFT finished it. No distortion of lower symmetry was looked for, except any that an order of spins or orbitals brings, so the crystal may be unstable against one.", "The hull is built from a list of measured and predicted phases of these elements, in the same method. Most of those were relaxed by a learned potential and then loosely by DFT, which in a few left the potential's cell as it was.", "A label such as O1 counts that element's sites, in the structure's order.", "The formation energy is relative to fcc Sr (ferromagnetic in r²SCAN, unlike the real metal; the moments lower that metal by about 8 meV per Sr atom), diamond Ge and O₂ molecules.", "The gap in r²SCAN is typically 20 to 30% too narrow, by our tests."], "values": {"formation_energy_eV_per_atom": -2.484, "energy_above_hull_meV_per_atom": 38, "cohesive_energy_eV_per_atom": 5.32, "band_gap_eV": 4.3, "gap_is_direct": false, "least_direct_gap_eV": 4.32, "density_g_per_cm3": 4.61, "volume_Å3_per_atom": 14.99, "magnetic_order": "none", "dimensions_of_bonding": 3, "is_polar": false, "nearest_neighbours_Å": {"Ge–O": 1.72, "Sr–O": 2.49}, "neighbours": {"Sr": "8 O at 2.49 to 3.17 Å [2 more O at 3.76 to 3.83 Å]", "Ge": "4 O (2 at 1.72 and 2 at 1.81 Å) [GeO₄, with angles of 92 to 125°]", "O1": "2 Ge at 1.81 Å (115° apart) and 2 Sr at 2.74 and 3.17 Å", "O2": "1 Ge at 1.72 Å and 3 Sr (1 at 2.49, 1 at 2.59 and 1 at 2.76 Å)", "O3": "1 Ge at 1.72 Å and 3 Sr (1 at 2.49, 1 at 2.69 and 1 at 2.89 Å)"}, "shortest_distances_of_other_pairs_Å": {"Ge–Ge": 3.05, "Sr–Ge": 3.35}, "lowest_mixture_of_other_formulas": [{"formula": "SrGe2O5", "space_group": "C2/c", "share_of_atoms": 0.533, "formation_energy_eV_per_atom": -2.251, "structure_is_by_analogy": true}, {"formula": "Sr2GeO4", "space_group": "Pna2_1", "share_of_atoms": 0.467, "formation_energy_eV_per_atom": -2.746, "structure_is_from": "the Materials Project"}], "energy_above_that_mixture_meV_per_atom": -2}, "measured": ["Measured on SrGeO3 (cubic perovskite, Pm-3m): band gap 2.7 eV.", "Measured on SrGeO3 (triclinic, P-1): density 4.47 g/cm³ (direct density measurement).", "Measured on SrGeO3 (cubic perovskite, Pm-3m): smallest direct gap 3.5 eV.", "Measured on SrGeO3 (C2/c): volume 15.91 Å³/atom (293 K, diffraction)."], "structure": {"cell": {"a": 4.379, "b": 5.532, "c": 12.379}, "sites": [["Sr", "4a", 0.2186, 0.1742, 0.3635], ["Ge", "4a", 0.1769, 0.8152, 0.5806], ["O", "4a", 0.2292, 0.2841, 0.9453], ["O", "4a", 0.2308, 0.1236, 0.585], ["O", "4a", 0.2523, 0.3805, 0.1855]], "relaxed_in": "r²SCAN", "before_relaxation": {"source": "a guess, made by putting other elements into another crystal's structure, and relaxing or resizing it with learned potentials", "space_group": "P2_12_12_1", "cell": {"a": 4.407, "b": 5.499, "c": 12.366}, "sites": [["Sr", "4a", 0.2224, 0.1777, 0.364], ["Ge", "4a", 0.1802, 0.8139, 0.5801], ["O", "4a", 0.2242, 0.2859, 0.9448], ["O", "4a", 0.2356, 0.1239, 0.5844], ["O", "4a", 0.2483, 0.3813, 0.1856]]}}, "notes_on_the_results": {"notes": ["Through its 8 O, Sr shares edges with 4 Sr and 3 Ge, and corners with 6 Sr and 4 Ge. Through its 4 O, Ge shares edges with 3 Sr, and corners with 4 Sr and 2 Ge (Ge–O–Ge 115°).", "The crystal lies 38 meV per atom above another structure of this formula, a measured one (COD 1530475) in space group P-1. That structure has a formation energy of −2.521 eV per atom and 15.1 Å³ per atom, and is listed with 60 atoms in its primitive cell. On its own mesh of k-points, that structure's gap is 4.1 eV in r²SCAN.", "The relaxed crystal is itself among the listed phases, one built by analogy with a form of BaGeO₃.", "No moments survive from a start with parallel spins.", "The band gap is indirect, from the zone-boundary point k = (0.5, 0, 0) to Γ. The least direct gap lies at Γ. Here k is in the reciprocal axes of the conventional cell."]}, "run_times": {"relaxation_and_ground_state": ["The learned potential PET-MAD, first guess at the structure, which DFT may not use (20 atoms): 8 s on 4 vCPUs (AMD EPYC).", "r²SCAN single point, 2 runs (20 atoms): 40 s (120 k-points) and 44 s (32 k-points, spin-polarised) on 4 vCPUs (AMD EPYC).", "r²SCAN relaxation (20 atoms, 32 k-points, 5 steps): 36 s on 4 vCPUs (AMD EPYC).", "r²SCAN single point with band energies (20 atoms, 32 k-points, bands at 66 k-points): 16 s on 16 vCPUs (AMD EPYC).", "r²SCAN single point with band energies (20 atoms, 32 k-points, bands at 10 k-points): 21 s on 4 vCPUs (AMD EPYC).", "Together these used 14 vCPU-minutes."]}}